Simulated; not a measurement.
{"material": "Sb on In₂AsP(001)", "family": "semiconductors under one contact", "design": {"semiconductor": "In2AsP", "face": "(001)", "contact": "Sb"}, "name": "Sb on In₂AsP(001)", "semiconductor": "In2AsP", "semiconductor_face": "(001)", "contact": "Sb", "contact_structure": "arsenic type", "contact_space_group": "R-3m", "spin": "none, so any magnetic order is left out", "terminating_element": null, "segregated_element": null, "method": "Periodic cells of alternating semiconductor and contact, each with two interfaces and its own orientation of the contact, which takes the strain. The learned potential PET-MAD chose each cell's endings and arrangement. Our DFT code then relaxed all but the semiconductor's middle in r²SCAN (PAW, 480 eV). A barrier joins r²SCAN's Fermi level to the bulk's HSE06 band edges through the electrostatic potential in that middle, with spin–orbit coupling in the valence edge. It and the interface energy are means of the cell's two interfaces. The interface energy is against the bulk semiconductor and the strained contact, whose strain energy is the learned potential's, at the chemical potentials given, which are in the middle of any range that is left free, and against the pure element for any added atoms. That with no reservoir has each cell at the potentials that favour it least, of those that the two crystals allow with the difference between the two mixed elements held as given. A relaxation has settled once its forces are under 0.12 eV/Å and the next step promises under 0.03 eV, or once they are under 0.35 eV/Å and two steps have gained under 0.03 eV.", "check_against_measurements": {"summary": "The calculated electron barriers were compared with 84 published values, for cleanly laid metals and a few silicides on 16 semiconductors, and their difference between two semiconductors under one contact was 0.42 eV off (root mean square), or 0.38 eV without two partly finished cases. Diamond, SiC, GaN and ZnO were then set aside, as their barriers had been 0.6 to 1.2 eV off in separate checks of changing the contact, and on the other eleven it was 0.30 eV off, against 0.58 eV for predicting none, with barriers that were 0.16 eV too low on average, and nearly 0.4 eV on ZnS, ZnTe and CdTe. The difference between two contacts on one III–V crystal was worse than predicting none, and so was that between two nitrides or other such compounds on Si or Ge. On Ge, counting a later comparison, six of the seven contacts that were calculated under 0.35 eV measure 0.49 to 0.60. The ordered alloys, InAs, GaSb, AlSb, AlP, BP, BAs, BeTe, CdSe, the polar faces of CdS, compound contacts on any of these but Si and Ge, hole barriers, interface energies and the effect of changing the face are unchecked.", "properties": {"electron barrier": {"bar": "missed, with an error in a change of 0.42 eV, against a bar of 0.40 and 1.50 for predicting no change, once two partly finished cases are counted", "least_change_taken_as_resolved": "0.45 eV"}}, "failed": {"a barrier's change between two contacts on one III–V crystal": "an error in a change of 0.22 eV, against a bar of 0.40 and 0.17 for predicting no change", "a barrier's change between two nitrides or other such compounds on Si or Ge": "an error in a change of 0.36 eV, against a bar of 0.40 and 0.26 for predicting no change"}}, "notes": ["with one cell, the barrier is that of the arrangement found, and another search could give a different one", "arsenic's chemical potential is against its layers as r²SCAN relaxed them, which lie much further apart than in grey arsenic", "every interface is clean and at 0 K; the search lets the outer 3 to 4 Å of each crystal mix, which for a reactive metal can take up most or all of the contact, as that may be only 11 Å thick", "the search is short and can miss the lowest arrangement, and the barriers have no image lowering or band bending", "the k-mesh is shifted to leave out the zone's centre, so states at a band's very edge aren't sampled; a negative barrier means that the Fermi level lies in the band, and its size is rough", "VASP supplied the band edges' small steps from the k-mesh to the true extrema, and the spin–orbit shift", "the two mixed elements' chemical potentials differ as the energies of formation of InAs and InP do, or as nearly as the contact allows", "In₂AsP is an ordered crystal, which stands for the alloy with equal parts"], "caution": "Some of these results are doubtful; see the notes after them.", "electron_barrier_eV": 0.15, "hole_barrier_eV": 0.6, "hse06_band_gap_eV": 0.75, "interface_energy_J_per_m2": 0.45, "interface_energy_with_no_reservoir_J_per_m2": 0.62, "values_are": "means over the cells", "cells_without_a_result": 0, "barrier_standard_error_eV": 0.27, "barrier_standard_error_is": "from the difference between a cell's two interfaces", "chemical_potentials_against_the_elements_eV": {"In": -0.37, "As": -0.39, "P": -0.37, "Sb": 0.0}, "cells": [{"contact_face": "(10-11)", "contact_strains_percent": [4.5, -2.1], "area_angstrom2": 72.2, "formula": "As20In40P16Sb36", "electron_barrier_eV": 0.15, "hole_barrier_eV": 0.6, "interface_energy_J_per_m2": 0.45, "rough_electron_barriers_at_the_semiconductors_upper_and_lower_faces_from_the_field_in_its_middle_eV": [-0.12, 0.42], "k_mesh": [4, 4, 1], "largest_force_eV_per_angstrom": 0.05, "relaxation_settled": true, "thickest_mixed_layer_angstrom": 0.0, "contact_atoms": 36, "contact_atoms_over_3.6_angstrom_from_the_semiconductors": 28, "structure_from_the_learned_potential": {"lattice_angstrom": [[8.495, 0.0, 0.0], [0.0, 8.496, 0.0], [4.16, 1.011, 45.14]], "species": ["Sb", "Sb", "Sb", "Sb", "Sb", "Sb", "Sb", "Sb", "In", "In", "In", "In", "As", "As", "As", "As", "In", "In", "In", "In", "P", "P", "P", "P", "In", "In", "In", "In", "As", "As", "As", "As", "In", "In", "In", "In", "P", "P", "P", "P", "In", "In", "In", "In", "As", "As", "As", "As", "In", "In", "In", "In", "P", "P", "P", "P", "In", "In", "In", "In", "As", "As", "As", "As", "In", "In", "In", "In", "P", "P", "P", "P", "In", "In", "In", "In", "As", "As", "As", "As", "In", "In", "In", "In", "Sb", "Sb", "Sb", "Sb", "Sb", "Sb", "Sb", "Sb", "Sb", "Sb", "Sb", "Sb", "Sb", "Sb", "Sb", "Sb", "Sb", "Sb", "Sb", "Sb", "Sb", "Sb", "Sb", "Sb", "Sb", "Sb", "Sb", "Sb"], "cartesian_positions_angstrom": [[5.997, 4.318, -15.931], [5.994, -0.056, -15.934], [1.49, 6.392, -15.946], [1.584, 2.144, -15.834], [3.76, 4.92, -14.276], [3.767, 7.842, -14.27], [7.892, 2.13, -13.979], [7.959, 6.378, -13.963], [0.068, 4.222, -12.156], [0.068, 0.039, -12.156], [4.325, 3.564, -11.861], [4.323, 0.708, -11.854], [6.464, 4.254, -10.512], [6.463, 8.498, -10.514], [2.139, 4.241, -10.525], [2.136, 8.515, -10.524], [6.363, 6.377, -8.968], [6.403, 2.128, -8.946], [2.124, 6.378, -8.975], [2.089, 2.131, -8.943], [8.495, 6.372, -7.501], [8.495, 2.124, -7.501], [4.247, 6.372, -7.501], [4.247, 2.124, -7.501], [0.0, 0.0, -6.048], [8.495, 4.248, -6.048], [4.247, 0.0, -6.048], [4.247, 4.248, -6.048], [6.371, 8.496, -4.501], [6.371, 4.248, -4.501], [2.124, 8.496, -4.501], [2.124, 4.248, -4.501], [6.371, 6.372, -2.952], [6.371, 2.124, -2.952], [2.124, 6.372, -2.952], [2.124, 2.124, -2.952], [8.495, 6.372, -1.5], [8.495, 2.124, -1.5], [4.247, 6.372, -1.5], [4.247, 2.124, -1.5], [0.0, 0.0, -0.047], [8.495, 4.248, -0.047], [4.247, 0.0, -0.047], [4.247, 4.248, -0.047], [6.371, 8.496, 1.5], [6.371, 4.248, 1.5], [2.124, 8.496, 1.5], [2.124, 4.248, 1.5], [6.371, 6.372, 3.048], [6.371, 2.124, 3.048], [2.124, 6.372, 3.048], [2.124, 2.124, 3.048], [8.495, 6.372, 4.501], [8.495, 2.124, 4.501], [4.247, 6.372, 4.501], [4.247, 2.124, 4.501], [0.0, 0.0, 5.954], [8.495, 4.248, 5.954], [4.247, 0.0, 5.954], [4.247, 4.248, 5.954], [6.371, 8.496, 7.501], [6.371, 4.248, 7.501], [2.124, 8.496, 7.501], [2.124, 4.248, 7.501], [6.365, 6.375, 9.042], [6.365, 2.127, 9.042], [2.118, 6.37, 9.042], [2.118, 2.122, 9.042], [4.242, 2.156, 10.506], [-0.005, 2.079, 10.504], [4.242, 6.404, 10.506], [-0.005, 6.327, 10.504], [4.258, 0.04, 11.944], [4.258, 4.287, 11.944], [0.012, 8.444, 11.942], [0.012, 4.196, 11.941], [6.378, 8.306, 13.514], [6.379, 4.058, 13.514], [2.128, 0.17, 13.515], [2.128, 4.418, 13.515], [6.204, 6.153, 15.073], [6.206, 1.905, 15.074], [1.971, 6.572, 15.078], [1.967, 2.324, 15.077], [8.318, 7.184, 16.866], [8.316, 2.939, 16.865], [4.069, 5.505, 16.86], [4.07, 1.263, 16.863], [0.72, 0.948, 18.661], [0.727, 5.198, 18.665], [4.973, 7.494, 18.655], [4.98, 3.242, 18.666], [6.94, 1.128, 20.445], [2.704, 3.058, 20.442], [6.947, 5.385, 20.447], [2.703, 7.307, 20.44], [8.024, 3.209, 22.137], [3.796, 5.227, 22.132], [8.055, 7.455, 22.151], [3.797, 0.986, 22.136], [5.806, 3.134, 24.003], [1.582, 5.298, 23.994], [5.84, 7.383, 24.022], [1.582, 1.044, 23.998], [6.896, 5.241, 25.702], [2.752, 7.413, 25.603], [6.896, 1.042, 25.703], [2.646, 3.165, 25.721], [4.64, 5.194, 27.537], [0.589, 7.388, 27.451], [4.639, 1.113, 27.536], [0.458, 3.143, 27.64]]}, "structure_relaxed_in_r2scan": {"lattice_angstrom": [[8.495, 0.0, 0.0], [0.0, 8.496, 0.0], [4.142, 1.016, 45.185]], "species": ["Sb", "Sb", "Sb", "Sb", "Sb", "Sb", "Sb", "Sb", "In", "In", "In", "In", "As", "As", "As", "As", "In", "In", "In", "In", "P", "P", "P", "P", "In", "In", "In", "In", "As", "As", "As", "As", "In", "In", "In", "In", "P", "P", "P", "P", "In", "In", "In", "In", "As", "As", "As", "As", "In", "In", "In", "In", "P", "P", "P", "P", "In", "In", "In", "In", "As", "As", "As", "As", "In", "In", "In", "In", "P", "P", "P", "P", "In", "In", "In", "In", "As", "As", "As", "As", "In", "In", "In", "In", "Sb", "Sb", "Sb", "Sb", "Sb", "Sb", "Sb", "Sb", "Sb", "Sb", "Sb", "Sb", "Sb", "Sb", "Sb", "Sb", "Sb", "Sb", "Sb", "Sb", "Sb", "Sb", "Sb", "Sb", "Sb", "Sb", "Sb", "Sb"], "cartesian_positions_angstrom": [[5.974, 4.306, -15.946], [5.965, -0.047, -15.948], [1.508, 6.398, -15.982], [1.601, 2.139, -15.843], [3.737, 4.89, -14.293], [3.742, 7.844, -14.286], [7.919, 2.133, -13.999], [7.952, 6.383, -13.999], [0.063, 4.235, -12.171], [0.06, 0.031, -12.168], [4.33, 3.552, -11.88], [4.323, 0.712, -11.875], [6.464, 4.254, -10.515], [6.459, 8.492, -10.517], [2.138, 4.239, -10.53], [2.136, 8.508, -10.529], [6.364, 6.374, -8.969], [6.409, 2.125, -8.957], [2.126, 6.373, -8.981], [2.083, 2.126, -8.957], [8.495, 6.372, -7.501], [8.495, 2.124, -7.501], [4.247, 6.372, -7.501], [4.247, 2.124, -7.501], [0.0, 0.0, -6.048], [8.495, 4.248, -6.048], [4.247, 0.0, -6.048], [4.247, 4.248, -6.048], [6.371, 8.496, -4.501], [6.371, 4.248, -4.501], [2.124, 8.496, -4.501], [2.124, 4.248, -4.501], [6.371, 6.372, -2.952], [6.371, 2.124, -2.952], [2.124, 6.372, -2.952], [2.124, 2.124, -2.952], [8.495, 6.372, -1.5], [8.495, 2.124, -1.5], [4.247, 6.372, -1.5], [4.247, 2.124, -1.5], [0.0, 0.0, -0.047], [8.495, 4.248, -0.047], [4.247, 0.0, -0.047], [4.247, 4.248, -0.047], [6.371, 8.496, 1.5], [6.371, 4.248, 1.5], [2.124, 8.496, 1.5], [2.124, 4.248, 1.5], [6.371, 6.372, 3.048], [6.371, 2.124, 3.048], [2.124, 6.372, 3.048], [2.124, 2.124, 3.048], [8.495, 6.372, 4.501], [8.495, 2.124, 4.501], [4.247, 6.372, 4.501], [4.247, 2.124, 4.501], [0.0, 0.0, 5.954], [8.495, 4.248, 5.954], [4.247, 0.0, 5.954], [4.247, 4.248, 5.954], [6.371, 8.496, 7.501], [6.371, 4.248, 7.501], [2.124, 8.496, 7.501], [2.124, 4.248, 7.501], [6.37, 6.375, 9.046], [6.37, 2.127, 9.045], [2.124, 6.369, 9.046], [2.122, 2.12, 9.046], [4.247, 2.154, 10.5], [-0.002, 2.084, 10.502], [4.247, 6.405, 10.504], [-0.0, 6.333, 10.502], [4.263, 0.04, 11.956], [4.256, 4.283, 11.95], [0.011, 8.449, 11.955], [0.012, 4.201, 11.952], [6.381, 8.308, 13.515], [6.376, 4.064, 13.503], [2.132, 0.184, 13.508], [2.131, 4.424, 13.506], [6.235, 6.147, 15.105], [6.239, 1.913, 15.094], [2.022, 6.585, 15.093], [2.015, 2.338, 15.106], [8.345, 7.197, 16.827], [8.344, 2.968, 16.847], [4.085, 5.479, 16.846], [4.104, 1.242, 16.847], [0.699, 0.981, 18.687], [0.726, 5.245, 18.696], [4.964, 7.444, 18.699], [4.994, 3.193, 18.708], [6.94, 1.128, 20.456], [2.7, 3.042, 20.434], [6.956, 5.396, 20.461], [2.685, 7.304, 20.442], [8.034, 3.216, 22.18], [3.764, 5.206, 22.158], [8.067, 7.467, 22.218], [3.779, 0.974, 22.178], [5.804, 3.144, 23.996], [1.554, 5.281, 23.984], [5.826, 7.39, 24.04], [1.559, 1.056, 23.996], [6.871, 5.24, 25.741], [2.726, 7.414, 25.615], [6.871, 1.043, 25.732], [2.638, 3.174, 25.768], [4.623, 5.19, 27.555], [0.579, 7.393, 27.472], [4.617, 1.117, 27.546], [0.432, 3.154, 27.649]]}}], "notes_on_the_results": {"notes": ["at electron barriers under 0.10 eV the Fermi level is inside r²SCAN's own conduction band, whose electrons may hold the barrier up", "the search could add or remove atoms at the chemical potentials given, as if from a reservoir, and the interface energy includes what that gained; had the two crystals been their only source, with pure elements left over or the alloy's proportions shifted, the same cells would give 0.62 J/m², or less if those elements reacted in turn", "along (001) this ordered alloy is a stack of pure planes, and the search tried only three of each face's four endings, so which parent compound's layer meets the contact, and a surplus of up to a plane, may come from that limit or from only a slight preference"]}, "run_times": ["structure search with the learned potential PET-MAD (112 atoms): 444 s on 16 vCPUs (Intel Xeon).", "r²SCAN relaxation in our DFT code (112 atoms): 241 s on 16 vCPUs (Intel Xeon).", "r²SCAN single point in our DFT code (112 atoms): 2,063 s on 16 vCPUs (AMD EPYC)."]}